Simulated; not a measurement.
{"formula": "Ba2HgS5", "space_group": "Pnma", "property": "relaxed structure and ground state", "method": {"name": "r²SCAN+rVV10", "program": "dft", "spin_orbit_shift_from": {"band gap": "r²SCAN+rVV10+SOC", "formation energy": "r²SCAN+rVV10+SOC"}, "in_general": "The crystal is relaxed with density functional theory in a plane-wave PAW code, using r²SCAN+rVV10, with spin. That is r²SCAN, a meta-GGA functional, with the nonlocal rVV10 term for dispersion forces. DFT starts from a learned potential's guess (PET-MAD or PET-OMat) where that lies near the starting structure, and from the starting structure too where the guess goes far. A few collinear magnetic orders are tried wherever a moment survives, and the relaxation keeps the starting symmetry unless such an order lowers it. All this is at 0 K, for perfectly ordered crystals, without zero-point energy, spin–orbit coupling or a Hubbard U."}, "values": {"volume_Å3_per_atom": 27.36, "density_g_per_cm3": 4.82, "formation_energy_eV_per_atom": -1.379, "cohesive_energy_eV_per_atom": 3.95, "band_gap_eV": 1.9, "least_direct_gap_eV": 1.9, "formation_energy_with_spin_orbit_eV_per_atom": -1.382, "band_gap_with_spin_orbit_eV": 1.89, "magnetic_order": "none"}, "structure": {"cell": {"a": 12.203, "b": 8.611, "c": 8.334}, "sites": [["Ba", "8d", 0.1878, 0.0067, 0.1431], ["Hg", "4c", 0.4915, 0.25, 0.9845], ["S", "4c", 0.1771, 0.25, 0.4448], ["S", "4c", 0.3056, 0.25, 0.9097], ["S", "4c", 0.4725, 0.25, 0.4296], ["S", "8d", 0.068, 0.5499, 0.8024]], "relaxed_in": "r²SCAN+rVV10", "starting_structure": "a measured one from the Crystallography Open Database", "before_relaxation": {"space_group": "Pnma", "cell": {"a": 12.19, "b": 8.677, "c": 8.371}, "sites": [["Ba", "8d", 0.1895, 0.0067, 0.1435], ["Hg", "4c", 0.491, 0.25, 0.9878], ["S", "4c", 0.177, 0.25, 0.4436], ["S", "4c", 0.3062, 0.25, 0.9091], ["S", "4c", 0.4736, 0.25, 0.4327], ["S", "8d", 0.0674, 0.5513, 0.8046]]}}, "measured": ["Measured at an unlisted temperature: a = 12.190 Å, b = 8.677 Å and c = 8.371 Å (Islam et al., Inorganic Chemistry, 2014; COD 4338118). The relaxed volume is 1.1% smaller. In the measured cell, the relaxed fractional coordinates put every atom within 0.03 Å of its measured place."], "notes_on_the_results": {"notes": ["Relaxed Ba₂HgS₅: space group Pnma, 32 atoms in the primitive cell, 27.36 Å³ per atom, 4.82 g/cm³", "Neighbours: Ba has 9 S at 3.13 to 3.45 Å. Hg has 4 S (1 at 2.34, 1 at 2.35 and 2 at 3.24 Å, the nearest two 179° apart) [HgS₄, with angles of 64, 90, 91 and 179°; 3 more S at 3.64 to 3.72 Å]. S1 has 1 Hg at 2.34 Å and 4 Ba (2 at 3.21 and 2 at 3.28 Å). S2 has 1 Hg at 2.35 Å and 4 Ba (2 at 3.13 and 2 at 3.20 Å). S3 has 2 S at 2.08 Å (112° apart) and 4 Ba (2 at 3.41 and 2 at 3.45 Å). S4 has 1 S at 2.08 Å, 3 Ba (1 at 3.18, 1 at 3.23 and 1 at 3.28 Å) and 1 Hg at 3.24 Å.", "Formation energy: −1.379 eV per atom, from bcc Ba (space group Im-3m), solid Hg (space group R-3m) and orthorhombic S₈ (space group Fddd).", "Magnetism: no moments survive from a start with parallel spins.", "Band gap (r²SCAN+rVV10): 1.90 eV, direct, at a point near k = (0, 0, 0.42). Here k is in the reciprocal axes of the conventional cell.", "Band gap in r²SCAN+rVV10, with spin–orbit coupling: 1.89 eV, against 1.90 eV without it. With it the gap is direct, or nearly so.", "In r²SCAN+rVV10 the coupling lowers the formation energy by 0.003 eV per atom, to −1.382."]}, "run_times": {"this_calculation": ["The learned potential PET-MAD, first guess at the structure, which DFT may not use (32 atoms): 11 s on 4 vCPUs (AMD EPYC).", "r²SCAN+rVV10 single point, 2 runs (32 atoms): 17 s (75 k-points) and 34 s (18 k-points, spin-polarised) on 16 vCPUs.", "r²SCAN+rVV10 single point (32 atoms, 8 k-points): 27 s on 4 vCPUs (Intel Xeon).", "r²SCAN+rVV10 relaxation (32 atoms, 18 k-points, 6 steps): 16 s on 16 vCPUs (AMD EPYC).", "r²SCAN+rVV10 single point with band energies, 3 runs (32 atoms, 18 k-points): from 10 s (bands at 10 k-points) to 22 s (bands at 7 k-points) on 16 vCPUs, summing to 54 s.", "r²SCAN+rVV10+SOC single point with band energies (32 atoms, 8 k-points, bands at 13 k-points): 41 s on 16 vCPUs (AMD EPYC).", "Together these used 46 vCPU-minutes."]}}